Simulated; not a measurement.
{"formula": "LaTaO4", "space_group": "Cmc2_1", "property": "surface energy and band edges", "of": {"face": "(1 1 0)", "termination": "O, with La at 0.32 Å beneath it as cut"}, "method": {"name": "r²SCAN on a slab, with HSE06 for the band edges that are marked so", "program": "dft", "known_error": "In our tests on ten faces, ionisation energies were on average 0.4 eV off in HSE06 and 0.8 in r²SCAN, and up to 1.1 and 1.7 too low (MgO), and seven faces' affinities 0.3 and 0.4 eV off on average, and up to 0.9 and 1.2; the surface energy is untested."}, "notes": ["The band edges are the crystal's own, and leave out the face's states in the gap.", "The cut breaks 13.9 La–O (2.45 to 2.93 Å) and 4.6 Ta–O (1.98 Å) bonds per nm², for the two new faces together.", "The slab is bare and stoichiometric. A learned potential (PET-OMat) chose its cut and starting positions, from which r²SCAN relaxed it, with its middle held. A reconstruction may have been missed.", "The values leave out spin–orbit coupling.", "The remaining notes are on the crystal's structure and ground state.", "In a wide-gap oxide of Ti, V, Nb, Ta, Mo or W, the gap in r²SCAN is typically 0 to 15% below the measured edge of absorption, by our tests."], "caution": "Some of these results are doubtful; see the notes after them.", "values": {"surface_energy_J_per_m2": 1.21, "ionisation_energy_eV": 6.01, "electron_affinity_eV": 2.13, "ionisation_energy_hse06_eV": 6.71, "electron_affinity_hse06_eV": 1.76, "gap_at_face_eV": 3.7, "filled_surface_states_above_valence_top_eV": 0.18, "tensile_surface_stress_averaged_over_directions_N_per_m": 0.0, "outer_atoms_move_out_from_slab_middle_A": {"O": -0.1}}, "structure": {"cell": {"a": 3.952, "b": 14.714, "c": 5.648}, "sites": [["La", "4a", 0, 0.1712, 0], ["Ta", "4a", 0, 0.4149, 0.047], ["O", "4a", 0, 0.0865, 0.5798], ["O", "4a", 0, 0.301, 0.2534], ["O", "4a", 0, 0.3368, 0.78], ["O", "4a", 0, 0.4693, 0.3898]], "relaxed_in": "r²SCAN", "starting_structure": "a measured one from the Crystallography Open Database", "slab": {"atoms": 60, "thickness_A": 19.1, "surface_cell": {"a": 5.65, "b": 7.62, "gamma": 90.0}}}, "ground_state": {"method": "r²SCAN", "program": "dft", "energy_above_hull_meV_per_atom": 0, "magnetic_order": "none"}, "notes_on_the_results": {"notes": ["The surface stress isn't converged with thickness: a thinner slab gives 0.5 N/m."]}, "run_times": {"this_property": ["The learned potential PET-OMat, first guess at the structure, which DFT may not use (12 atoms): 12 s on 4 vCPUs (Intel Xeon).", "The learned potential PET-OMat, screening and relaxations of candidate slabs, 4 runs (at most 128 atoms): from 61 s (1 face) to 10 min (14 faces) on 16 vCPUs, summing to 15 min.", "r²SCAN relaxation in a fixed cell, 6 runs (cell with vacuum): from 73 s (24 atoms, 15 k-points, 6 steps) to 29 min (108 atoms, 6 k-points, 9 steps) on 16 vCPUs (AMD EPYC), summing to 58 min.", "r²SCAN single point, 10 runs: from 8 s (12 atoms, 84 k-points) to 1.7 min (72 atoms, 3 k-points, cell with vacuum) on 4 vCPUs, summing to 6.4 min.", "r²SCAN single point, 9 runs: from 32 s (12 atoms, 1,260 k-points) to 18 min (60 atoms, 84 k-points, cell with vacuum) on 16 vCPUs (AMD EPYC), summing to 41 min.", "r²SCAN single point (120 atoms, 42 k-points, cell with vacuum): 27 min on 32 vCPUs (AMD EPYC).", "r²SCAN single point with band energies, 3 runs (cell with vacuum): from 2.0 min (36 atoms, 24 k-points, bands at 33 k-points) to 22 min (108 atoms, 8 k-points, bands at 18 k-points) on 16 vCPUs (AMD EPYC), summing to 27 min.", "r²SCAN single point with band energies, 2 runs (12 atoms, bands at 1 k-point): 6 s (36 k-points) and 7 s (48 k-points) on 4 vCPUs (AMD EPYC).", "HSE06 single point with band energies (12 atoms, 36 k-points, bands at 4 k-points): 56 s on 16 vCPUs (Intel Xeon).", "HSE06 single point, 3 runs (cell with vacuum): from 3.9 min (24 atoms, 12 k-points) to 16 min (72 atoms, 3 k-points) on 16 vCPUs (AMD EPYC), summing to 31 min.", "Together these used 61 vCPU-hours.", "These runs were for 5 cuts of its faces together."]}}